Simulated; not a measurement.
{"material": "amorphous Si₆₂B₂₆Li₁₂ oxide", "nominal_atomic_percent": {"B": 9.67, "Li": 4.46, "O": 62.83, "Si": 23.05}, "how_its_cells_were_made": "The learned potential PET-MAD-S 1.6 cooled 6 melts of about 100 atoms (starting temperature 4300 to 4500 K) at 120 K/ps, with its pressure corrected to DFT's, to 45% of their starting temperature, and then to 300 K in a few ps. VASP, in r²SCAN+rVV10 without spin, then relaxed each glass's atoms and volume at 0 K. Springs kept the hot anions from pairing. So fast a quench leaves more disorder than a real glass has, and the composition may really crystallise or unmix.", "cell": "Number 4 of 6. One cell's values scatter about the glass's.", "atoms_in_the_cell": {"B": 9, "Li": 5, "O": 62, "Si": 23}, "structure": {"method": "A learned potential's quench, last relaxed in r²SCAN+rVV10 by our DFT code.", "cubic_cell_side_angstrom": 10.798, "positions_angstrom": {"B": [[3.46, 9.5, 9.69], [3.2, 0.66, 3.33], [3.68, 8.82, 5.95], [5.86, 3.48, 9.53], [9.91, 1.66, 2.48], [9.04, 9.99, 5.15], [0.06, 0.24, 0.66], [2.33, 1.12, 0.94], [7.84, 1.06, 3.92]], "Li": [[6.56, 10.45, 6.52], [8.0, 10.75, 0.86], [6.57, 9.65, 9.29], [5.13, 4.08, 0.97], [0.81, 10.03, 8.86]], "O": [[7.64, 5.93, 1.38], [8.89, 2.59, 8.85], [8.69, 8.45, 0.93], [2.39, 9.31, 9.01], [4.01, 10.11, 6.31], [8.24, 5.83, 9.7], [4.31, 2.87, 4.42], [7.56, 1.35, 7.36], [9.01, 6.44, 7.33], [10.76, 2.26, 6.3], [8.69, 5.99, 4.82], [5.06, 6.67, 8.76], [9.27, 4.04, 0.6], [6.37, 8.79, 7.66], [10.7, 4.88, 6.15], [5.69, 2.66, 2.33], [0.36, 7.48, 0.89], [4.61, 4.18, 9.76], [10.7, 9.89, 10.73], [10.79, 2.66, 2.17], [1.07, 3.94, 0.02], [9.9, 0.55, 1.59], [6.52, 3.8, 8.3], [10.03, 0.32, 7.97], [4.54, 0.42, 3.17], [9.09, 1.7, 3.54], [2.35, 0.8, 2.26], [8.31, 3.94, 6.51], [6.12, 6.5, 6.25], [10.27, 10.57, 5.4], [3.05, 8.6, 4.75], [4.47, 4.49, 6.39], [1.32, 3.65, 8.12], [1.14, 0.97, 0.28], [3.41, 1.57, 0.24], [5.6, 2.07, 9.57], [1.93, 6.96, 3.03], [10.77, 5.58, 9.12], [3.76, 8.83, 0.1], [2.09, 3.65, 5.6], [6.91, 2.04, 4.52], [2.6, 0.71, 4.55], [6.17, 4.63, 4.31], [4.1, 6.18, 4.41], [7.95, 10.74, 4.87], [1.57, 0.25, 6.89], [5.68, 0.42, 0.75], [4.26, 7.95, 2.51], [8.05, 0.03, 9.74], [3.66, 1.88, 6.72], [4.35, 6.26, 0.45], [0.23, 5.21, 2.19], [4.02, 7.8, 6.74], [9.8, 7.94, 9.39], [6.2, 8.12, 0.85], [8.94, 8.63, 5.26], [2.56, 5.66, 9.37], [7.22, 0.49, 2.68], [4.47, 10.49, 9.38], [6.72, 3.89, 10.74], [7.55, 7.76, 3.19], [10.17, 7.48, 3.29]], "Si": [[9.46, 6.45, 8.86], [5.86, 3.08, 3.94], [5.49, 7.51, 7.42], [4.15, 5.71, 9.69], [5.75, 0.98, 2.25], [3.62, 3.24, 5.83], [9.14, 5.29, 6.2], [10.75, 3.96, 1.22], [7.96, 4.87, 0.17], [10.09, 8.4, 0.11], [4.6, 7.8, 0.95], [4.75, 0.97, 10.31], [0.03, 0.69, 6.59], [0.49, 6.78, 2.36], [8.82, 7.45, 4.17], [7.51, 7.53, 1.59], [7.75, 2.99, 7.7], [1.27, 4.68, 9.37], [5.24, 5.5, 5.35], [3.32, 7.4, 3.7], [0.8, 3.62, 6.57], [8.63, 0.95, 8.62], [2.97, 0.53, 6.13]]}}, "density": {"method": "The volume that VASP's r²SCAN+rVV10 gave after the learned potential's quench.", "known_error": "It was 4% from the measured density (root mean square) in 45 oxide glasses and dense films.", "g_per_cm3": 2.33}, "thermal_conductivity": {"method": "Calculated by the harmonic theory of Allen and Feldman, in r²SCAN+rVV10 without spin, by our plane-wave PAW DFT code. That relaxed the cell's atoms again at its volume, to 0.003 eV/Å, and found its force constants by perturbation theory, at 500 eV and Γ. They were interpolated to 4×4×4 wavevectors, with the long-ranged forces of the Born charges. A mode's diffusivity sums its couplings to the others by the heat flux, and we gave that sum's delta function a Gaussian's standard deviation of 1.6 meV, which is four spacings of the lower half of the modes. The modes have Bose–Einstein statistics, and the structure is frozen at every temperature. Anharmonicity, the long free paths of sound waves, any electrons' heat and a film's interfaces are left out.", "known_error": "It usually reads low, and it failed its check on films. For about 55 bulk oxide glasses at room temperature, it gave a median 0.8 of the measured value, and 0.65 to 1.1 for eight in ten. About a quarter of those were measured as diffusivities, which we multiplied by our own heat capacities. For 19 oxide and nitride films the median was 0.8 too, but that range was 0.5 to 1.6, and it predicted the changes between one laboratory's films no better than assuming none. In–Zn and In–Ga–Zn oxides read 0.45 to 0.75, and no oxide of Hf or Zr could be checked. Other temperatures are nearly unchecked, and the cold values can be much lower still, as Si₃N₄'s was at 100 K.", "at_300_k_w_per_m_k": 0.918, "along_x_y_and_z_at_300_k_w_per_m_k": [0.995, 0.923, 0.834], "by_temperature_w_per_m_k": {"100 K": 0.455, "150 K": 0.632, "200 K": 0.757, "250 K": 0.848, "300 K": 0.918, "400 K": 1.01, "500 K": 1.08, "600 K": 1.12}}, "dielectric_response": {"method": "Perturbation theory in r²SCAN+rVV10 by our DFT code, on a shifted 2×2×2 mesh, with the ions' part from the harmonic modes at Γ. One soft mode can dominate that part in a cell.", "known_error": "These weren't themselves checked against measurements. In 356 oxide cells both constants were a median 2% above those of a method in VASP, whose static constant erred by about 25% against measured oxides. That one was 1.6 to 1.8 times too high for five of nine films with much La or Zr, and only 0.4 to 0.6 of the four highest measured constants, those of Nb₂O₅, SrTa₂O₆, LaLuO₃ and a bismuth borate.", "electronic_dielectric_constant": 2.29, "static_dielectric_constant": 4.88, "mean_born_charges_e": {"B": 2.31, "Li": 1.11, "O": -1.61, "Si": 3.19}}, "run_times": ["r²SCAN+rVV10 relaxation, perturbation theory with a field and Allen–Feldman sums in our DFT code (99 atoms): 335 s on 16 vCPUs (AMD EPYC)."]}